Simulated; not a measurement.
{"formula": "BaPuF6", "space_group": "Fm-3m", "property": "band gap", "method": {"name": "HSE06, without phonons or spin–orbit coupling", "program": "dft", "known_error": "We have no test on such magnets, and in our tests on four magnetic dioxides of actinides HSE06 missed the measured gap by 0.3 eV on average."}, "notes": ["Spin–orbit coupling, which is left out, splits a partly filled f shell, and may change this gap markedly.", "The remaining notes are on the crystal's structure and ground state.", "A partly filled 5f shell has several states in r²SCAN, and a calculation can end in one that is up to 0.1 eV per atom above the lowest, with another gap and another ranking of the magnetic orders.", "r²SCAN puts the filled 5f levels of plutonium too high and the empty ones too low, so the real gap may be much wider than r²SCAN's, as it was by 1.5 to 2 eV in our tests of three dioxides.", "r²SCAN can choose the wrong magnetic order, or give one to a crystal that really has none."], "caution": "The crystal's structure or ground state is in some doubt; see the notes after the results.", "structure": {"cell": {"a": 9.487}, "sites": [["Ba", "4a", 0, 0, 0], ["Pu", "4b", 0.5, 0.5, 0.5], ["F", "24e", 0.2734, 0, 0]], "relaxed_in": "r²SCAN", "starting_structure": "a calculated one from the Alexandria database"}, "values": {"band_gap_eV": 4.1, "gap_type": "direct", "valence_top_at": "L", "conduction_bottom_at": "L", "least_direct_gap_eV": 4.1, "band_gap_with_spin_orbit_eV": null}, "ground_state": {"method": "r²SCAN", "program": "dft", "energy_above_hull_meV_per_atom": 111, "band_gap_eV": 1.26, "band_gap_with_spin_orbit_eV": 0.91, "magnetic_order": "ferromagnetic", "kind_of_order_is_decided_in_this_method": false}, "notes_on_the_results": {"notes": ["Both edges belong to the majority spin.", "The valence bands are as high at X, to within 0.01 eV.", "HSE06 with spin–orbit coupling isn't set up here for magnets. The change that the coupling makes in r²SCAN would leave a gap of 3.74 eV, but what it does to this partly filled shell there needn't hold in HSE06.", "The remaining notes are on the crystal's structure and ground state.", "The crystal lies 111 meV per atom above another structure of this formula, one from our own calculations in space group Cmme.", "The ground state's moments on plutonium are the spins alone, without the orbital moments that spin–orbit coupling brings. The real moments on plutonium, and their order, may be quite different, or they may vanish.", "The magnetic order is undecided, since the lowest states are too close to rank with confidence."]}, "run_times": {"this_property": ["HSE06 single point with band energies, 2 runs (8 atoms, 3×3×3 k-mesh, bands at 3 k-points, spin-polarised): 30 to 36 s each on 16 vCPUs (Intel Xeon).", "PBEsol+U single point, 2 runs (8 atoms, 16 k-points, spin-polarised): 5 to 7 s each on 4 vCPUs (Intel Xeon).", "PBEsol+U search for the lowest filling of the orbitals (8 atoms, 16 k-points, spin-polarised, light settings): 10 s on 4 vCPUs (Intel Xeon).", "Together these used 19 vCPU-minutes."]}}